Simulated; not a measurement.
{"formula": "CaZrF6", "space_group": "Cmme", "property": "orbital make-up of the electronic states", "method": {"name": "r²SCAN, with Löwdin's projections of the states", "program": "our DFT code", "known_error": "In our tests on 61 crystals, our DFT code and VASP agreed within 0.05 eV on a centre and 1 point on a share nine times in ten, but another choice of orbitals often changes a share by 10 to 60% of itself, and typically moves a centre by 0.1 eV, or by 0.3 for an early metal's d and 0.7 for a metal's p."}, "notes": ["Our DFT code projects the states on free atoms' orbitals, made orthogonal by Löwdin's method, and our own script averages over energy, so counts and shares are approximate.", "A shell's centre is the mean energy of the middle 80% of its filled states, over all its element's atoms, and its marks are the means around their 10% and 90% points. Its count includes its share of the bonds, so a formally empty shell has one too.", "What a shell has below the lowest energy that is counted, as in the 2s bands of N, O and F, is left out, so its count can be short.", "Energies are from the valence-band top, and states are counted down to −12 eV. A shell may have gaps between its marks, so its centre is a mean and needn't be a level. Weight in a distant band can pull a mark far out, and the centre too.", "The shares of the highest filled and the lowest empty state are means over any states that are degenerate with them. Those within 0.3 eV can differ, since a flatter band nearby can outweigh that state.", "The rest of the states lies in shells that aren't named, such as most elements' outer s, or in no orbital, as between the atoms. Most metals' empty p shells aren't projected on, so their neighbours' counts and shares take in part of that weight.", "The empty d shell of Ca is projected on for the shares, and not for the counts.", "The d shell of Ca is wide enough to take in part of the neighbours' states, so its weight in the filled states can be too high.", "The remaining notes are on the crystal's structure and ground state.", "The gap of a halide in r²SCAN is typically 25 to 35% too narrow, by our tests."], "caution": "The crystal's structure or ground state is in some doubt; see the notes after the results.", "values": {"filled_shells": {"Zr 4d": {"electrons_per_atom": 1.5, "centre_eV": -2.92, "lower_mark_eV": -3.6, "upper_mark_eV": -1.4}, "F 2p": {"electrons_per_atom": 5.6, "centre_eV": -1.69, "lower_mark_eV": -3.3, "upper_mark_eV": -0.5}}, "shares_within_0.3_eV_of_the_valence_band_top_percent": {"F 2p": 99}, "shares_within_0.3_eV_of_the_conduction_band_bottom_percent": {"Zr 4d": 81, "F 2p": 14, "Ca 3d": 2, "the rest": 3}, "shares_of_the_highest_filled_state_percent": {"F 2p": 99}, "shares_of_the_lowest_empty_state_percent": {"Zr 4d": 82, "F 2p": 15, "the rest": 3}}, "structure": {"cell": {"a": 7.502, "b": 10.551, "c": 5.171}, "sites": [["Ca", "4g", 0, 0.25, 0.4692], ["Zr", "4a", 0.25, 0, 0], ["F", "8m", 0, 0.0845, 0.1594], ["F", "16o", 0.1818, 0.1289, 0.7291]], "relaxed_in": "r²SCAN", "starting_structure": "a calculated one from the Open Quantum Materials Database"}, "ground_state": {"method": "r²SCAN", "program": "our DFT code", "energy_above_hull_meV_per_atom": 18, "magnetic_order": "none"}, "notes_on_the_results": {"notes": ["The remaining notes are on the crystal's structure and ground state.", "The crystal lies 18 meV per atom above another structure of this formula, one from our own calculations in space group P2_1/m."]}, "run_times": {"this_property": ["Our DFT code, r²SCAN single point with density of states, 2 runs (16 atoms, 80 k-points, 891-point k-mesh for the density of states): 15 to 17 s each on 16 vCPUs (AMD EPYC).", "Of these, the runs added for the analysis of the shells (methods run: r²SCAN) used 4.5 vCPU-minutes.", "Of these, the runs added for the analysis of the band edges (methods run: r²SCAN) used 4.0 vCPU-minutes.", "A calculation may also rest on runs that weren't added for it."]}}